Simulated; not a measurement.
{"formula": "BaAgScS3", "space_group": "Pnma", "property": "point defect", "of": {"defect": "Mg on Sc's site"}, "method": {"name": "HSE06 supercell at one k-point, with the atoms held where r²SCAN left them after a search in PBEsol, and corrected for its size", "program": "VASP 6.6.1, with our DFT code for the band gap and the permittivities, and pydefect 0.10.1 for the correction"}, "notes": ["Charges from +1 to −1 were calculated, in a supercell of 72 atoms whose images lie 10.1 Å apart. There, at one mean-value k-point, away from Γ, VASP relaxed eight defect structures with PBEsol, and then, with r²SCAN, the best at each charge that the defect held. A relaxation stops, often at its first step in the second functional, once it is predicted to gain under 4 meV more in the first or 8 meV in the second, and that gain is counted. One that runs out of steps may have up to 50 meV left. The size correction (after Kumagai and Oba) uses a static permittivity of 13 to 20 by axis.", "The remaining notes are on the crystal's structure and ground state.", "r²SCAN puts Cu's and Ag's filled d levels too high, so such a compound's gap is typically 0.6 to 1.1 eV too narrow, and can close."], "caution": "Some of these results are doubtful; see the notes after them.", "structure": {"cell": {"a": 13.721, "b": 4.006, "c": 10.132}, "sites": [["Ag", "4c", 0.0047, 0.25, 0.0959], ["Ba", "4c", 0.2651, 0.25, 0.5464], ["Sc", "4c", 0.4837, 0.25, 0.838], ["S", "4c", 0.1073, 0.25, 0.8612], ["S", "4c", 0.136, 0.25, 0.2666], ["S", "4c", 0.4097, 0.25, 0.0684]], "relaxed_in": "r²SCAN", "starting_structure": "a calculated one from the Open Quantum Materials Database"}, "values": {"stable_charges": null, "transition_levels": null}, "ground_state": {"method": "r²SCAN", "program": "our DFT code", "energy_above_hull_meV_per_atom": 22, "magnetic_order": "none"}, "notes_on_the_results": {"notes": ["VASP then ran HSE06 on three of the defect's structures and on the perfect cell, with the atoms held. Those are the states that were stable in r²SCAN or might become so, and the hybrid hasn't tested any other charge. The valence-band top is the perfect cell's highest level, moved by r²SCAN's step from its k-point to the true top, and the gap of 1.9 eV is HSE06's by our DFT code.", "Its levels in HSE06 aren't settled, since not every run finished soundly.", "Counting from the valence-band top, the study from r²SCAN's energies, in the same gap, has (0/−1) shallow, about 0.035 eV from the valence-band top by a hydrogen-like model. Not all of that study's levels are settled.", "These further numbers aren't settled. By HSE06's own states, at 0 and −1, (0/−1) lies 0.15 eV above the valence-band top."], "on_the_method": {"known_error": "Only two deep acceptors' levels were checked, which were 0.06 and 0.13 eV deeper than measured."}}, "run_times": {"this_property": ["Our DFT code, r²SCAN single point (24 atoms, 20 k-points): 15 s on 4 vCPUs (Intel Xeon).", "Our DFT code, HSE06 single point (24 atoms, 32 k-points): 2.3 min on 32 vCPUs (Intel Xeon).", "Our DFT code, r²SCAN single point with band energies (24 atoms, 63 k-points, bands at 4 k-points): 12 s on 16 vCPUs (Intel Xeon).", "Our DFT code, r²SCAN DFPT Γ-point phonons, permittivity and Born charges with their ground state (24 atoms, 48 k-points, further k-points of its own for the field's response): 4.8 min on 16 vCPUs (Intel Xeon).", "pydefect, finite-size charge corrections, 14 runs: 2 to 4 s each on 4 vCPUs (AMD EPYC), summing to 38 s.", "Its runs, timed or not, include those on the perfect crystal, and the semilocal search for the defect's structures."]}}